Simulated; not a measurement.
{"formula": "Ta4Nb5V", "space_group": "P4/mmm", "property": "orbital make-up of the electronic states", "method": {"name": "r²SCAN, with Löwdin's projections of the states", "program": "our DFT code", "known_error": "In our tests on 61 crystals, our DFT code and VASP agreed within 0.05 eV on a centre and 1 point on a share nine times in ten, but another choice of orbitals often changes a share by 10 to 60% of itself, and typically moves a centre by 0.1 eV, or by 0.3 for an early metal's d and 0.7 for a metal's p."}, "notes": ["Our DFT code projects the states on free atoms' orbitals, made orthogonal by Löwdin's method, and our own script averages over energy, so counts and shares are approximate.", "A shell's centre is the mean energy of the middle 80% of its filled states, over all its element's atoms, and its marks are the means around their 10% and 90% points. Its count includes its share of the bonds, so a formally empty shell has one too.", "Energies are from the Fermi level, and states are counted down to −17 eV. A shell may have gaps between its marks, so its centre is a mean and needn't be a level. Weight in a distant band can pull a mark far out, and the centre too.", "Densities of states are of both spins, and are converged to about 5%, except beside narrow peaks and in dips. Those at the Fermi level are averaged over about 0.1 eV, so beside a steep edge they take in its tail.", "The rest of the states lies in shells that aren't named, such as most elements' outer s, or in no orbital, as between the atoms. Most metals' empty p shells aren't projected on, so their neighbours' counts and shares take in part of that weight.", "These states are calculated without spin–orbit coupling, which would split Ta 5d.", "The remaining notes are on the crystal's structure and ground state.", "r²SCAN can give a metal moments that are too large, or that the real one lacks, and can choose the wrong order."], "structure": {"cell": {"a": 3.296, "c": 16.306}, "sites": [["Ta", "2g", 0, 0, 0.1015], ["Ta", "2g", 0, 0, 0.3043], ["Nb", "1c", 0.5, 0.5, 0], ["Nb", "2h", 0.5, 0.5, 0.2037], ["Nb", "2h", 0.5, 0.5, 0.4055], ["V", "1b", 0, 0, 0.5]], "relaxed_in": "r²SCAN", "starting_structure": "a calculated one from the Alexandria database"}, "values": {"filled_shells": {"Ta 5d": {"electrons_per_atom": 4.0, "centre_eV": -1.66, "lower_mark_eV": -3.5, "upper_mark_eV": -0.3}, "Nb 4d": {"electrons_per_atom": 4.3, "centre_eV": -1.77, "lower_mark_eV": -3.6, "upper_mark_eV": -0.3}, "V 3d": {"electrons_per_atom": 3.8, "centre_eV": -1.59, "lower_mark_eV": -3.0, "upper_mark_eV": -0.4}}, "states_at_the_fermi_level_per_eV_per_atom": 1.28, "mean_states_per_eV_per_atom_in_ranges_from_the_fermi_level": {"−1.5 to 0 eV": 1.45, "−0.3 to 0 eV": 1.48, "0 to 0.3 eV": 1.15, "0 to 1.5 eV": 0.66}, "shares_at_the_fermi_level_percent": {"Nb 4d": 44, "Ta 5d": 33, "V 3d": 9, "the rest": 15}, "states_at_the_fermi_level_per_eV_per_atom_of_its_element": {"Ta 5d": 1.05, "Nb 4d": 1.12, "V 3d": 1.1}}, "ground_state": {"method": "r²SCAN", "program": "our DFT code", "energy_above_hull_meV_per_atom": 39, "magnetic_order": "antiferromagnetic"}, "notes_on_the_results": {"notes": ["Within 1.5 eV of the Fermi level the density of states, per eV and atom and averaged over about 0.1 eV, is highest (1.97) at the lower end of that range. Within 1.5 eV of the Fermi level it is lowest (0.35) at +1.15 eV."]}, "run_times": {"this_property": ["Our DFT code, r²SCAN single point with density of states (20 atoms, 8×8×8 k-mesh, 14×14×14 k-mesh for the density of states, spin-polarised): 2.1 min on 16 vCPUs (AMD EPYC)."]}}